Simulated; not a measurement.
{"formula": "ScZr2Ru3", "space_group": "P-3m1", "property": "plasma frequency and Fermi velocity", "method": {"name": "r²SCAN", "program": "The DFT code and BoltzTraP2 26.3.1", "known_error": "In our tests on 28 metals, its plasma frequencies missed the measured ones by 13% in the median and were mostly too high, most of all in the magnets Fe and FeSn, at 1.7 and 2.6 times the measured."}, "notes": ["BoltzTraP2 interpolated the bands from 2234 irreducible k-points. The sums over the Fermi surface are at 300 K, without spin–orbit coupling. The plasma frequency is Drude's, unscreened. All electrons are taken to have one mean free path λ, which isn't calculated. Correlations that make electrons heavier are left out."], "structure": {"cell": {"a": 4.58, "c": 11.212}, "sites": [["Sc", "2d", "1/3", "2/3", 0.1648], ["Zr", "1a", 0, 0, 0], ["Zr", "1b", 0, 0, 0.5], ["Zr", "2d", "1/3", "2/3", 0.6714], ["Ru", "2c", 0, 0, 0.2516], ["Ru", "2d", "1/3", "2/3", 0.4183], ["Ru", "2d", "1/3", "2/3", 0.9169]], "relaxed_in": "r²SCAN", "starting_structure": "a calculated one from the Alexandria database"}, "values": {"plasma_frequency_eV": 5.07, "rms_fermi_velocity_1e5_m_per_s": 7.65, "resistivity_times_mean_free_path_1e-16_ohm_m2": 15.2, "lowest_plasma_frequency_eV": 4.86, "highest_plasma_frequency_eV": 5.17, "resistivity_times_mean_free_path_along_best_axis_1e-16_ohm_m2": 14.7, "resistivity_times_mean_free_path_along_worst_axis_1e-16_ohm_m2": 16.3}, "ground_state": {"method": "r²SCAN", "program": "dft", "energy_above_hull_meV_per_atom": 0, "magnetic_order": "none"}, "notes_on_the_results": {"notes": ["The plasma frequency is 5.17 eV in the ab plane and 4.86 along c, with a root mean square of 5.07. On their own k-mesh, these sums have 0.29 states per eV and atom at the Fermi level.", "The resistivity times λ is 14.7 × 10⁻¹⁶ Ω m² in the ab plane and 16.3 along c, with a harmonic mean of 15.2."]}, "run_times": {"this_property": ["r²SCAN single point with band energies (12 atoms, 243 k-points, bands at 54 k-points): 32 s on 4 vCPUs (AMD EPYC).", "r²SCAN single point with band energies, 9 runs (12 atoms, 243 k-points): from 10 s (bands at 119 k-points) to 38 s (bands at 1,117 k-points) on 16 vCPUs, summing to 3.8 min.", "BoltzTraP2, band interpolation and Boltzmann transport, 5 runs (12 atoms, 4 bands): from 4 s (54 irreducible k-points) to 35 s (2,234 irreducible k-points) on 4 vCPUs (Intel Xeon), summing to 61 s.", "Together these used 67 vCPU-minutes."]}}